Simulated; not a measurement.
{"property": "hyperfine couplings of a paramagnetic defect, as ESR and ENDOR would see them", "host": "wurtzite AlN", "formula": "AlN", "defect": "N on a site of Al", "symbol": "N_Al", "charge": -3, "spin_S": "1/2", "method": "Every coupling is calculated by DFT, and not measured, in the plane-wave PAW program VASP 6.6.1 (a patched build), with the tensors as in Szász, Hornos, Marsman and Gali (Phys. Rev. B 88, 075202). Each is under its method's name: the screened hybrid HSE06; DD-PBE0, an unscreened hybrid with a share of 1/ε∞ = 0.236 of exact exchange (with ε∞ from r²SCAN in our DFT code); the meta-GGA r²SCAN; or the GGA PBEsol. With less exact exchange a trapped carrier tends to spread further. The cell has 160 sites, on r²SCAN's lattice from our DFT code, with the Γ point alone, a cutoff of 400 eV and the PAW files Al_GW and N. The starting structure and the spin came from an earlier search over sites, shapes and spins, in r²SCAN and HSE06 in our DFT code. HSE06 relaxed it at that spin, aiming at forces under 0.05 eV/Å. Each method was then made self-consistent at that one structure and spin, from HSE06's orbitals. To show the one k-point's error, which is probably smaller in the hybrids, PBEsol was also run on a 2×2×2 Monkhorst–Pack mesh. The contact term includes VASP's perturbative term for the core's polarisation at N, which VASP finds with a GGA's potential in every method. It leaves out the frozen core's polarisation at Al. The calculation is scalar-relativistic, with no spin–orbit coupling, and so has no g shift and no orbital term. It has no vibrations either. Nuclear spins, moments and abundances are from EasySpin's table, after Stone (IAEA INDC(NDS)-0658 and 0650).", "lab_check": "For nuclei other than transition-metal guests' own, the method passed its check against 73 measured couplings of 45 centres: HSE06's median error in a coupling's size was 7%, with 65 within 30%. DD-PBE0's was 7%, r²SCAN's 10% and PBEsol's 19%. HSE06's median error in 16 measured quadrupole couplings' sizes was 8%, and 58 of 71 centres had the point group of their source's model. Signs weren't checked, and many of the measured values were read from abstracts or from others' tables. Another 8 measured centres have no finished calculation.", "known_error": "In tests in HSE06 on a few centres, the largest coupling of the atom with the most spin changed by up to 7% in a cell twice as large (5 centres, in SiC, AlN, Si₃N₄ and HfO₂), by up to 3% with a higher cutoff and finer grids (9 centres), and by under 1% when relaxed further (10). In the first two of those tests, weaker couplings changed by up to 11% and 6%. All of those were at the Γ point. For five more centres in smaller cells of InGaZnO₄, In₂O₃ and ZnO, three of them at a mean-value point, the higher cutoff and finer grids changed none by over 4%. In narrower gaps the spin reaches further, and the errors are larger: for Se⁺ in Si, in PBEsol, 512 sites on a mesh changed the nearest Si's coupling by about 20%, and a weaker one by over a factor of two. Each PAW file was tested on a few small radicals or free ions, against all-electron X2C in PySCF in the same functional, with the coupling's operator by our own code. Each isotope below has VASP's error in a for the worst test with s-like spin, and for the worst with pure p or d spin, whose a comes from polarisation alone, where there was such a test. Those errors are percentages of the all-electron HSE06 value, and a positive one lies on the side away from zero. With p or d spin, much of r²SCAN's and PBEsol's difference from HSE06 in a is this error in the core's treatment, so b and the atoms' spins compare the functionals more fairly. The field gradients weren't tested in that way. Quadrupole couplings of B, Zn, Ga, Ge and In may be somewhat off. Searching 47 defects again, with three times the random moves, found a state that was over 0.1 eV lower at 5 of their 154 stable charges (3%), all in oxides.", "definitions": "Couplings are for H = S·A·I, with the state's whole spin S, and include the sign of the isotope's magnetic moment. The isotropic part a is the contact term. The axial part b is half of the dipolar principal value of largest size, so an axial tensor has a + 2b along its axis and a − b across it. At g = 2, 28.0 MHz splits a line by 1 mT. Vzz is the electric field gradient's principal value of largest size, and η is |Vxx − Vyy|/|Vzz|. In the methods other than HSE06, b and Vzz are from the principal values whose axes lie nearest to HSE06's. An atom's spin is the net spin, in electrons, of all the space that is nearer to it than to any other atom, so a vacancy's is shared among its neighbours. The parts by angular momentum are those within its PAW sphere, which misses much of a diffuse orbital and can take in some of a neighbour's. Places are in Å from the defect's middle. They and the axes are in the Cartesian frame of the primitive cell below. A small v is a vacancy.", "notes": ["The quadrupole coupling of Al may be somewhat too small, through its PAW file."], "structure_in_HSE06": {"in_words": "One N lies 0.92 Å from a 4-fold site of N, with 1 N at 1.34 Å and 2 Al at 1.79 to 1.97 Å. A 4-fold site of Al is empty, 1.74 Å from the N. Of the host's other atoms, these have drawn together: Al–N from 3.08 to 2.10 Å. Of the host's other atoms, these have drawn apart: Al–N from 1.89 to 2.61 Å. A host's atom between the sites, with an empty site beside it, has sometimes just swung aside, with its bonds whole.", "atoms_as_element_x_y_z_spin": ["N 0.82 -0.27 0.13 0.44", "N 0.53 -0.99 -0.97 0.40", "Al 2.44 0.47 0.03 0.03", "Al 0.74 -0.59 2.07 0.00", "N -0.80 2.27 -0.77 0.01", "N -2.55 -0.75 -0.76 0.01", "Al 0.65 -2.58 -0.11 0.01", "N -0.84 0.29 2.35 0.02", "N 2.44 0.37 1.91 0.01"]}, "spin_on_all_atoms_by_element": {"HSE06": {"Al": 0.07, "N": 0.93}, "DD-PBE0": {"Al": 0.07, "N": 0.93}, "r²SCAN": {"Al": 0.07, "N": 0.93}, "PBEsol": {"Al": 0.09, "N": 0.91}, "PBEsol on the mesh": {"Al": 0.09, "N": 0.91}}, "isotopes": {"¹⁴N": {"I": "1", "γ/2π_MHz/T": 3.078, "Q_barn": 0.02044, "natural_abundance_percent": 99.632, "tests_on_radicals": {"with s-like spin": {"all_electron_a_in_HSE06_MHz": 127, "VASP's_error_percent": {"HSE06": 2, "r²SCAN": 13, "PBEsol": 5}}, "with pure p spin": {"all_electron_a_in_HSE06_MHz": 26.2, "VASP's_error_percent": {"HSE06": 6, "r²SCAN": 67, "PBEsol": 22}}, "VASP's_error_in_b_in_HSE06_percent": 3}}, "²⁷Al": {"I": "5/2", "γ/2π_MHz/T": 11.103, "Q_barn": 0.1466, "natural_abundance_percent": 100.0, "tests_on_radicals": {"with s-like spin": {"all_electron_a_in_HSE06_MHz": 640, "VASP's_error_percent": {"HSE06": -1, "r²SCAN": -5, "PBEsol": 0}}, "with pure p spin": {"all_electron_a_in_HSE06_MHz": -118, "VASP's_error_percent": {"HSE06": 4, "r²SCAN": 11, "PBEsol": -4}}, "VASP's_error_in_b_in_HSE06_percent": 0}}}, "about_the_shells": "No symmetry was imposed on the runs. The approximate point group has those of the crystal's operations that keep the nearby atoms within 0.07 Å (0.2 Å in a flexible network, if its bonds match), and the main spins and their couplings within 15%, in HSE06 or on a mesh if one was run. Spins and tensors are averaged over it, since the supercell and its k-point often have less symmetry than the defect. Where they split like nuclei by more than that, the group found is too low. A shell is the nuclei of one element that lie about as far from the defect's middle and whose principal values match within about 5% of the largest, by symmetry or by chance. Its values are their mean, and its place, neighbours and axis are those of one of them. Only the defect's own atoms, those with the most spin and the most strongly coupled are given, and none that lies nearly as close to the defect's image in the next cell. The values are for one frozen structure, whose spin can be gathered on fewer atoms than ESR finds. A real centre that hops or tunnels between like distortions shows their average, and one on another of the host's sites may differ.", "approximate_point_group": "C1", "shells": [{"nucleus": "¹⁴N", "count": 1, "role": "the defect's own and the one with the most spin in HSE06", "place_Å": "0.82 -0.27 0.13", "neighbours": "1 N at 1.34 Å and 2 Al at 1.79 to 1.97 Å", "spin_on_each_atom": {"HSE06": 0.443, "DD-PBE0": 0.442, "r²SCAN": 0.436, "PBEsol": 0.404, "PBEsol on the mesh": 0.406}, "spin_in_its_sphere_in_HSE06": {"s": 0.013, "p": 0.293}, "isotropic_a_MHz": {"HSE06": 22.6, "DD-PBE0": 22.0, "r²SCAN": 34.2, "PBEsol": 15.5, "PBEsol on the mesh": 15.3}, "core's_part_of_a_in_HSE06_MHz": -22.9, "axial_b_MHz": {"HSE06": 23.6, "DD-PBE0": 23.5, "r²SCAN": 23.6, "PBEsol": 20.9, "PBEsol on the mesh": 21.0}, "principal_values_in_HSE06_MHz": [69.8, -1.44, -0.38], "axis_of_b_in_HSE06": "0.86 -0.51 -0.01", "quadrupole_coupling_eQVzz/h_MHz": {"HSE06": -4.46, "DD-PBE0": -4.46, "r²SCAN": -4.5, "PBEsol": -4.2, "PBEsol on the mesh": -4.19}, "η_in_HSE06": 0.43}, {"nucleus": "²⁷Al", "count": 1, "place_Å": "2.44 0.47 0.03", "from_the_nearest_atom_with_the_most_spin_Å": 1.79, "neighbours": "4 N at 1.79 to 1.89 Å", "spin_on_each_atom": {"HSE06": 0.026, "DD-PBE0": 0.026, "r²SCAN": 0.025, "PBEsol": 0.029, "PBEsol on the mesh": 0.028}, "spin_in_its_sphere_in_HSE06": {"s": 0.006, "p": 0.012, "d": 0.008}, "isotropic_a_MHz": {"HSE06": 51.2, "DD-PBE0": 51.8, "r²SCAN": 51.2, "PBEsol": 55.4, "PBEsol on the mesh": 50.9}, "axial_b_MHz": {"HSE06": 7.14, "DD-PBE0": 7.15, "r²SCAN": 7.03, "PBEsol": 6.94, "PBEsol on the mesh": 6.88}, "principal_values_in_HSE06_MHz": [65.5, 44.6, 43.6], "axis_of_b_in_HSE06": "0.65 0.76 0.01", "quadrupole_coupling_eQVzz/h_MHz": {"HSE06": 7.87, "DD-PBE0": 7.86, "r²SCAN": 7.65, "PBEsol": 7.72, "PBEsol on the mesh": 7.68}, "η_in_HSE06": 0.78}, {"nucleus": "¹⁴N", "count": 1, "place_Å": "0.53 -0.99 -0.97", "from_the_nearest_atom_with_the_most_spin_Å": 1.34, "neighbours": "1 N at 1.34 Å and 2 Al at 1.81 Å", "spin_on_each_atom": {"HSE06": 0.404, "DD-PBE0": 0.403, "r²SCAN": 0.4, "PBEsol": 0.382, "PBEsol on the mesh": 0.38}, "spin_in_its_sphere_in_HSE06": {"s": 0.009, "p": 0.256}, "isotropic_a_MHz": {"HSE06": 12.8, "DD-PBE0": 12.3, "r²SCAN": 22.9, "PBEsol": 6.82, "PBEsol on the mesh": 6.79}, "core's_part_of_a_in_HSE06_MHz": -20.4, "axial_b_MHz": {"HSE06": 21.0, "DD-PBE0": 21.0, "r²SCAN": 21.1, "PBEsol": 19.1, "PBEsol on the mesh": 19.0}, "principal_values_in_HSE06_MHz": [54.8, -8.39, -8.06], "axis_of_b_in_HSE06": "0.95 -0.32 0.03", "quadrupole_coupling_eQVzz/h_MHz": {"HSE06": -3.78, "DD-PBE0": -3.77, "r²SCAN": -3.83, "PBEsol": -3.61, "PBEsol on the mesh": -3.61}, "η_in_HSE06": 0.61}, {"nucleus": "²⁷Al", "count": 1, "place_Å": "0.68 -0.64 -2.73", "from_the_nearest_atom_with_the_most_spin_Å": 2.89, "neighbours": "4 N at 1.81 to 1.90 Å", "spin_on_each_atom": {"HSE06": 0.017, "DD-PBE0": 0.018, "r²SCAN": 0.016, "PBEsol": 0.021, "PBEsol on the mesh": 0.021}, "spin_in_its_sphere_in_HSE06": {"s": -0.002, "d": 0.007}, "isotropic_a_MHz": {"HSE06": -18.0, "DD-PBE0": -17.8, "r²SCAN": -19.2, "PBEsol": -14.1, "PBEsol on the mesh": -13.8}, "axial_b_MHz": {"HSE06": 1.11, "DD-PBE0": 1.11, "r²SCAN": 1.14, "PBEsol": 1.25, "PBEsol on the mesh": 1.26}, "principal_values_in_HSE06_MHz": [-20.0, -18.2, -15.8], "quadrupole_coupling_eQVzz/h_MHz": {"HSE06": 4.38, "DD-PBE0": 4.38, "r²SCAN": 4.2, "PBEsol": 4.27, "PBEsol on the mesh": 4.26}, "η_in_HSE06": 0.94}, {"nucleus": "²⁷Al", "count": 1, "place_Å": "0.74 -0.59 2.07", "from_the_nearest_atom_with_the_most_spin_Å": 1.97, "neighbours": "5 N at 1.83 to 2.17 Å", "spin_on_each_atom": {"HSE06": 0.001, "DD-PBE0": 0.001, "r²SCAN": -0.001, "PBEsol": 0.003, "PBEsol on the mesh": 0.002}, "spin_in_its_sphere_in_HSE06": {"s": -0.002, "p": -0.003, "d": 0.001}, "isotropic_a_MHz": {"HSE06": -13.5, "DD-PBE0": -13.4, "r²SCAN": -15.1, "PBEsol": -11.6, "PBEsol on the mesh": -11.8}, "axial_b_MHz": {"HSE06": 0.48, "DD-PBE0": 0.49, "r²SCAN": 0.4, "PBEsol": 0.54, "PBEsol on the mesh": 0.54}, "principal_values_in_HSE06_MHz": [-14.1, -13.9, -12.5], "axis_of_b_in_HSE06": "-0.15 -0.37 0.92", "quadrupole_coupling_eQVzz/h_MHz": {"HSE06": -7.75, "DD-PBE0": -7.75, "r²SCAN": -7.44, "PBEsol": -7.37, "PBEsol on the mesh": -7.28}, "η_in_HSE06": 0.26}, {"nucleus": "²⁷Al", "count": 1, "place_Å": "0.65 -2.58 -0.11", "from_the_nearest_atom_with_the_most_spin_Å": 2.33, "neighbours": "4 N at 1.81 to 1.90 Å", "spin_on_each_atom": {"HSE06": 0.006, "DD-PBE0": 0.006, "r²SCAN": 0.006, "PBEsol": 0.009, "PBEsol on the mesh": 0.009}, "spin_in_its_sphere_in_HSE06": {"d": 0.003}, "isotropic_a_MHz": {"HSE06": 4.73, "DD-PBE0": 4.99, "r²SCAN": 4.73, "PBEsol": 7.07, "PBEsol on the mesh": 6.02}, "axial_b_MHz": {"HSE06": 2.13, "DD-PBE0": 2.13, "r²SCAN": 2.02, "PBEsol": 1.96, "PBEsol on the mesh": 1.96}, "principal_values_in_HSE06_MHz": [8.98, 3.25, 1.96], "axis_of_b_in_HSE06": "-0.22 -0.66 0.72", "quadrupole_coupling_eQVzz/h_MHz": {"HSE06": -7.31, "DD-PBE0": -7.31, "r²SCAN": -7.23, "PBEsol": -7.21, "PBEsol on the mesh": -7.2}, "η_in_HSE06": 0.86}, {"nucleus": "¹⁴N", "count": 1, "place_Å": "-0.84 0.29 2.35", "from_the_nearest_atom_with_the_most_spin_Å": 2.83, "neighbours": "4 Al at 1.80 to 2.10 Å", "spin_on_each_atom": {"HSE06": 0.018, "DD-PBE0": 0.018, "r²SCAN": 0.021, "PBEsol": 0.025, "PBEsol on the mesh": 0.025}, "spin_in_its_sphere_in_HSE06": {"s": 0.002, "p": 0.012}, "isotropic_a_MHz": {"HSE06": 4.1, "DD-PBE0": 4.09, "r²SCAN": 4.85, "PBEsol": 4.28, "PBEsol on the mesh": 4.22}, "core's_part_of_a_in_HSE06_MHz": -0.86, "axial_b_MHz": {"HSE06": 1.03, "DD-PBE0": 1.04, "r²SCAN": 1.22, "PBEsol": 1.31, "PBEsol on the mesh": 1.33}, "principal_values_in_HSE06_MHz": [6.16, 3.07, 3.06], "axis_of_b_in_HSE06": "-0.46 0.07 0.89", "quadrupole_coupling_eQVzz/h_MHz": {"HSE06": -0.6, "DD-PBE0": -0.6, "r²SCAN": -0.54, "PBEsol": -0.48, "PBEsol on the mesh": -0.51}, "η_in_HSE06": 0.35}, {"nucleus": "²⁷Al", "count": 1, "place_Å": "2.32 2.12 2.43", "from_the_nearest_atom_with_the_most_spin_Å": 3.64, "neighbours": "4 N at 1.83 to 1.90 Å", "spin_on_each_atom": {"HSE06": 0.002, "DD-PBE0": 0.002, "r²SCAN": 0.003, "PBEsol": 0.003, "PBEsol on the mesh": 0.003}, "spin_in_its_sphere_in_HSE06": {"s": 0.001, "p": 0.001}, "isotropic_a_MHz": {"HSE06": 4.92, "DD-PBE0": 5.0, "r²SCAN": 5.52, "PBEsol": 6.42, "PBEsol on the mesh": 5.52}, "axial_b_MHz": {"HSE06": 0.47, "DD-PBE0": 0.47, "r²SCAN": 0.51, "PBEsol": 0.54, "PBEsol on the mesh": 0.52}, "principal_values_in_HSE06_MHz": [5.86, 4.67, 4.23], "axis_of_b_in_HSE06": "-0.04 0.97 0.25", "quadrupole_coupling_eQVzz/h_MHz": {"HSE06": -3.92, "DD-PBE0": -3.93, "r²SCAN": -3.81, "PBEsol": -3.8, "PBEsol on the mesh": -3.84}, "η_in_HSE06": 0.3}], "agreement_between_methods": {"about": "Each is against HSE06. The overlap is 1 − Σ|s − s′|/Σ(|s| + |s′|) over all atoms, and is 1 where their spins are the same. The counts and the mean are over the shells above that have a principal value of 5 MHz or more in HSE06, and the mean is of the changes' sizes, in the principal value whose axis lies nearest to that of HSE06's largest. DD-PBE0 has nearly HSE06's share of exact exchange in this host, so their agreement is little test.", "DD-PBE0": {"overlap_of_the_atoms'_spins": 1.0, "shells_with_the_same_sign_of_a": "8 of 8", "same_strongest_shell": true, "mean_change_in_the_largest_principal_value_percent": 1}, "r²SCAN": {"overlap_of_the_atoms'_spins": 0.98, "shells_with_the_same_sign_of_a": "8 of 8", "same_strongest_shell": true, "mean_change_in_the_largest_principal_value_percent": 10}, "PBEsol": {"overlap_of_the_atoms'_spins": 0.94, "shells_with_the_same_sign_of_a": "8 of 8", "same_strongest_shell": false, "mean_change_in_the_largest_principal_value_percent": 17}}, "host_crystal": {"space_group": "P6_3mc", "primitive_cell_Å": ["3.1071 0.0000 0.0000", "-1.5536 2.6908 0.0000", "0.0000 0.0000 4.9789"], "supercell_matrix": [[-4, 0, 0], [1, -2, 2], [2, 5, 0]], "nearest_image_Å": 12.4}, "run_times": ["a rough start in PBEsol or PBEsol+U, an HSE06 relaxation, and the couplings in HSE06 and then in the three other methods, and in PBEsol on a mesh, in VASP (160 atoms): 3,303 s on 16 vCPUs (AMD EPYC)."]}